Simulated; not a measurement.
{"formula": "ScAgIn", "space_group": "P6_3/mmc", "property": "electric field gradients and quadrupole couplings", "method": {"name": "r²SCAN", "program": "dft", "known_error": "In our tests on 74 crystals, none a known magnet or with a U, 83 quadrupole couplings lay typically 10% from the measured ones, but small ones can be far off, and in four salts with nearly degenerate d orbitals Fe's Mössbauer splittings were mostly 1.6 to 3 times too large."}, "notes": ["The gradients are for atoms at rest. Vzz is the tensor's principal value of largest size. A coupling is the size of eQVzz/h, for the isotope's tabulated quadrupole moment Q (Stone, IAEA, INDC(NDS)-0833, 2021).", "Spin–orbit coupling is left out, which can move the gradients at and beside In. In our tests it moved some heavy elements' by next to nothing, and Bi's in Bi₂Se₃ by over half.", "The gradients are those of the magnetic state, whose order, uneven filling of the orbitals or slight distortion can give a site a gradient or an asymmetry that the structure's symmetry forbids. Where it makes a site's atoms differ, the largest is given. An NQR line leaves out the hyperfine field of that order, which would split it."], "caution": "Some of these results are doubtful; see the notes after them.", "values": {"sites": {"Sc": {"Vzz_1e21_V_per_m2": -2.58, "asymmetry": 0.0, "isotope": "45Sc", "quadrupole_coupling_size_MHz": 13.7, "highest_NQR_line_MHz": 2.95}, "Ag": {"Vzz_1e21_V_per_m2": 8.26, "asymmetry": 0.0}, "In": {"Vzz_1e21_V_per_m2": 18.1, "asymmetry": 0.0, "Vzz_axis": "along c", "isotope": "115In", "quadrupole_coupling_size_MHz": 339, "highest_NQR_line_MHz": 56.5}}}, "structure": {"cell": {"a": 4.742, "c": 6.37}, "sites": [["Sc", "2a", 0, 0, 0], ["Ag", "2c", "1/3", "2/3", 0.25], ["In", "2d", "1/3", "2/3", 0.75]], "relaxed_in": "r²SCAN", "starting_structure": "a calculated one, made by putting other elements into a structure from the Materials Project or the Crystallography Open Database and relaxing it with the learned potential PET-OMat"}, "ground_state": {"method": "r²SCAN", "program": "dft", "energy_above_hull_meV_per_atom": 24, "magnetic_order": "ferromagnetic"}, "notes_on_the_results": {"notes": ["By Löwdin's projections, In's p orbital along the axis of Vzz holds 0.81 electrons, and the two across it 1.02 each on average. These counts move charge from anions to cations, so they compare only between sites with like neighbours, and to about 0.03 electron. In our tests such counts followed large changes of a gradient, but not always those of about 10%.", "At Sc and Ag, a coarser mesh of k-points may change the gradient by up to a quarter, or by 0.04 × 10²¹ V/m² where it is small.", "The remaining notes are on the crystal's structure and ground state.", "Another structure of this formula, one from OQMD in space group P-62m, lies 15 meV per atom below the crystal.", "DFT often gives a metal weak moments that the real one lacks, so this one's may not be real."]}, "run_times": {"this_property": ["r²SCAN single point with electric field gradients, 2 runs (6 atoms, spin-polarised): 29 s (3,757 k-points) and 30 s (1,960 k-points) on 16 vCPUs.", "r²SCAN single point (6 atoms, 864 k-points, spin-polarised): 74 s on 4 vCPUs (Intel Xeon).", "Together these used 21 vCPU-minutes."]}}